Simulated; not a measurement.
{"formula": "Li3Fe2RhO6", "space_group": "C2/m", "property": "magnetic ground state among collinear orders", "method": {"name": "r²SCAN+U (U = 2.5 eV on Fe)", "program": "dft", "known_error": "On oxides and halides with a U in our tests, it told rightly whether a magnet has a net moment or is an antiferromagnet in 158 of 184, missed measured ordered moments by 0.3 μB on average, and gave an order to 10 of 11 that really have none. Its competing phases and elements may have used any of our builds. Put on one zero, their energies agreed within 0.13 meV per atom in nine of ten, but about one magnetic run in fifty ended in another state."}, "notes": ["The moments are spins alone, and a site's is that within a sphere whose radius is about 0.4 of its atom's shortest bond.", "A label such as O1 counts that element's sites, in the structure's order.", "In our tests on oxides, the gap in r²SCAN with a U missed measured ones by 0.5 eV on average, and was about as often too wide as too narrow."], "caution": "Some of these results are doubtful; see the notes after them.", "structure": {"cell": {"a": 5.117, "b": 8.865, "c": 5.135, "beta": 109.34}, "sites": [["Li", "2a", 0, 0, 0], ["Li", "4g", 0, 0.3376, 0], ["Fe", "4h", 0, 0.167, 0.5], ["Rh", "2d", 0, 0.5, 0.5], ["O", "4i", 0.2409, 0, 0.7337], ["O", "8j", 0.2461, 0.3316, 0.7332]], "relaxed_in": "r²SCAN+U (U = 2.5 eV on Fe)", "starting_structure": "a guess, made by putting other elements into another crystal's structure, and relaxing or resizing it with learned potentials"}, "values": {"magnetic_order": "antiferromagnetic", "kind_of_order_is_decided_in_this_method": true, "net_moment_μB_per_formula_unit": 0.0, "site_moments_μB": {"Fe": [3.99, -3.99], "Rh": [0.08, -0.08], "O1": [0.21, -0.21], "O2": [0.21, -0.21]}, "list_of_orders": [{"order": "the ground state's order (spins opposed in none of the Fe–Fe pairs at 2.95 Å, none at 5.12 Å and all at 5.14 Å)", "energy_meV_per_magnetic_atom": -2.3}, {"order": "parallel spins", "energy_meV_per_magnetic_atom": 0}, {"order": "spins opposed in 1/3 of the Fe–Fe pairs at 2.95 Å, 2/3 at 5.12 Å and none at 5.14 Å", "energy_meV_per_magnetic_atom": 12.3}, {"order": "spins opposed in 1/3 of the Fe–Fe pairs at 2.95 Å, 2/3 at 5.12 Å and 1/4 at 5.14 Å", "energy_meV_per_magnetic_atom": 13.1}, {"order": "spins opposed in all of the Fe–Fe pairs at 2.95 Å, none at 5.12 Å and half at 5.14 Å", "energy_meV_per_magnetic_atom": 40}]}, "ground_state": {"method": "r²SCAN+U", "program": "dft", "energy_above_hull_meV_per_atom": 3}, "notes_on_the_results": {"notes": ["By their coarse meshes of k-points, the list's energies can be several meV off.", "Spins are parallel out to 5.12 Å, and opposed in all of the Fe–Fe pairs at 5.14 Å and in none at 5.91 Å. The spins form alternating (001) layers, 4.8 Å apart.", "This is the lowest state found from 13 collinear starts. The list's distances and energies, per Fe, are from rougher runs with fewer k-points, on the structure relaxed from parallel spins. With the full k-points, and relaxed only where that promised a gain, this state lies 2.3 meV per Fe below parallel spins. Relaxing this order promised next to no gain, so its structure is the one to which the parallel start relaxed. The list leaves out further states, from +13.2 up."]}}